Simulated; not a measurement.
{"formula": "KNi(CO3)2", "space_group": "R-3", "property": "magnetic ordering temperature, exchange couplings and magnons", "method": {"name": "r²SCAN linear response, with a classical Monte Carlo", "program": "The DFT code and UppASD 6.0.2"}, "notes": ["These values belong to the calculated collinear order, which may well not be the real one, and another order would have others.", "The spins are turned slightly, with all the electrons free to relax, and the energy is mapped on E = −Σ J e·e over pairs of unit vectors, so a positive J favours parallel spins.", "The response leaves out the U with which the crystal was relaxed.", "The Curie–Weiss temperature is much rougher than an ordering temperature, and can have the wrong sign where couplings compete.", "A coupling's neighbours are the number of such pairs that an atom of its first site has, on average.", "The remaining notes are on the crystal's structure and ground state.", "r²SCAN+U can choose the wrong magnetic order, or give one to a crystal that really has none."], "caution": "Some of these results are doubtful; see the notes after them.", "structure": {"cell": {"a": 4.774, "c": 18.538}, "sites": [["K", "3a", 0, 0, 0], ["Ni", "3b", 0, 0, 0.5], ["C", "6c", 0, 0, 0.2276], ["O", "18f", 0.0363, 0.284, 0.2294]], "relaxed_in": "r²SCAN+U (U = 2.4 eV on Ni)", "starting_structure": "a calculated one from the Alexandria database"}, "values": {"curie_temperature_K": 44, "mean_field_temperature_K": 72, "curie_weiss_temperature_K": 72, "model_keeps_the_order": true, "magnon_bandwidth_meV": 50, "spin_wave_stiffness_meV_Å2": 74, "exchange_stiffness_pJ_per_m": 0.24, "mean_spins_with_what_they_induce_μB": {"Ni": 1.0}, "chief_couplings": [{"pair": "Ni–Ni", "distance_Å": 4.77, "neighbours": 6, "J_meV": 2.75}, {"pair": "Ni–Ni", "distance_Å": 8.27, "neighbours": 6, "J_meV": 0.39}, {"pair": "Ni–Ni", "distance_Å": 8.27, "neighbours": 6, "J_meV": 0.01}, {"pair": "Ni–Ni", "distance_Å": 9.55, "neighbours": 6, "J_meV": -0.04}, {"pair": "Ni–Ni", "distance_Å": 9.55, "neighbours": 12, "J_meV": 0.0}]}, "ground_state": {"method": "r²SCAN+U", "program": "dft", "energy_above_hull_meV_per_atom": 54, "magnetic_order": "ferromagnetic", "kind_of_order_is_decided_in_this_method": false}, "notes_on_the_results": {"notes": ["An oxide or a halide without a gap is often a false metal, whose couplings can be far from the real crystal's.", "In this calculation it is a metal.", "All of one atom's couplings add up to: Ni +18.6 meV. The model fades them out between 12 and 24 Å, and each sum is of the faded ones, though the chief couplings are given whole.", "In the model this order is stable against every small turn, so no spiral, canting or other order lies lower.", "In one direction its order has next to no stiffness, since its layers or chains are hardly coupled or since couplings cancel, and a lone layer or chain of such spins never quite orders. So the Monte Carlo's figure is only an estimate: the temperature at which the order spreads across the finite sample that was simulated, or across one of its layers. Whether and where the real crystal orders would depend on its anisotropy and on quantum fluctuations, which are left out.", "The magnons are from linear spin-wave theory without anisotropy. Their stiffness is the geometric mean of three principal values that run from 6.5 to 250 meV Å². The higher magnons would be broadened by the electrons' spin flips. The model holds these small moments at a fixed size, so its magnons may be far off.", "The response is on a k-mesh of 864 points, with a smearing of 0.1 eV.", "Moments this small change their size as they turn, which the model leaves out, so the temperatures may be wrong by a factor of two or more.", "A metal's distant couplings converge slowly. In our test on 142 metals of up to 16 atoms, by the force theorem, a k-mesh 1.5 times as fine, with the couplings faded out by 36 Å, changed the mean-field temperature by a median 1%. It changed those stiffnesses and magnon speeds that we would give as values by a median 3%, and one in ten by over 14%, and it reversed the order's stability against small turns in 9 of the metals.", "The remaining notes are on the crystal's structure and ground state.", "The magnetic order is undecided, since the lowest states are too close to rank with confidence.", "The crystal comes out as a metal with its U, which suits insulators: a U favours moments, and an order of charges or orbitals that would open a gap can be missed."]}, "run_times": {"this_property": ["r²SCAN single point (10 atoms, 196 k-points, spin-polarised, light settings): 21 s on 4 vCPUs (Intel Xeon).", "r²SCAN single point with exchange couplings (10 atoms, 864 k-points, spin-polarised): 6.4 min on 4 vCPUs (Intel Xeon).", "UppASD, classical Heisenberg Monte Carlo temperature scan with the model's ground state and spin waves (1 spin and 235 couplings per cell, supercells of some thousands of spins): 3.3 min on 2 vCPUs (AMD EPYC).", "Together these used 34 vCPU-minutes."]}}